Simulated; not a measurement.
{"formula": "BaIn(BF4)F2", "space_group": "P1", "property": "piezoelectric response", "method": {"name": "r²SCAN, from the Berry phases and stresses of strained cells, the Born charges and the vibrations at Γ, at 0 K", "program": "dft", "known_error": "In our tests of r²SCAN on three crystals like wurtzite, d₃₃ was 2 to 20% from the measured one, and a soft crystal's coefficients, or those whose electrons' and atoms' parts largely cancel, can be much further off."}, "notes": ["The coefficients are the independent ones of one domain, in Voigt's notation, with x along a and y in the plane of a and b. e is for a held strain, and d for a free crystal. Both change sign in the inverted crystal.", "The remaining notes are on the crystal's structure and ground state.", "The gap of a halide in r²SCAN is typically 25 to 35% too narrow, by our tests."], "caution": "Some of these results are doubtful; see the notes after them.", "values": {"largest_longitudinal_e_C_per_m2": 0.5, "largest_longitudinal_d_pC_per_N": null, "largest_shear_d_pC_per_N": null, "size_of_hydrostatic_d_pC_per_N": 5.3, "largest_longitudinal_g_mV_m_per_N": 300, "largest_thickness_coupling_k2_percent": 6.3, "largest_shear_thickness_coupling_k2_percent": null, "largest_clamped_film_e31f_C_per_m2": 0.64, "largest_harvesting_figure_GPa": 4.9, "e_C_per_m2": {"e11": -0.43, "e12": -0.25, "e13": -0.01, "e14": -0.02, "e15": 0.05, "e16": -0.04, "e21": 0.14, "e22": 0.49, "e23": 0.01, "e24": 0.05, "e25": -0.04, "e26": 0.03, "e31": -0.21, "e32": -0.15, "e33": 0.13, "e34": -0.07, "e35": 0.1, "e36": -0.06}, "d_pC_per_N": null}, "structure": {"cell": {"a": 4.511, "b": 4.8, "c": 7.401, "alpha": 70.74, "beta": 73.52, "gamma": 90.17}, "sites": [["Ba", "1a", 0, 0, 0], ["In", "1a", 0.63, 0.7345, 0.6176], ["B", "1a", 0.2752, 0.3627, 0.2911], ["F", "1a", 0.1318, 0.5813, 0.8339], ["F", "1a", 0.2669, 0.202, 0.4864], ["F", "1a", 0.3943, 0.6591, 0.2364], ["F", "1a", 0.4608, 0.2396, 0.1544], ["F", "1a", 0.589, 1.0221, 0.8134], ["F", "1a", 0.9752, 0.361, 0.2693]], "relaxed_in": "r²SCAN", "starting_structure": "a calculated one from the Alexandria database"}, "ground_state": {"method": "r²SCAN", "program": "dft", "energy_above_hull_meV_per_atom": 52, "magnetic_order": "none"}, "notes_on_the_results": {"notes": ["Elastic constants, with the atoms free and no field: C₁₁ = 52.6, C₁₂ = 25.1, C₁₃ = 17.9, C₂₂ = 45.7, C₂₃ = 19.7, C₃₃ = 21.3, C₄₄ = 15.8, C₅₅ = 15.5 and C₆₆ = 16.0 GPa, among others.", "The longitudinal e is largest in size along (x, y, z) = (−0.16, 0.99, 0.00), at +0.50 C/m². Of that, −0.17 comes from the electrons with the atoms held, and +0.67 from the atoms' shifts.", "A plate's most nearly longitudinal thickness vibration has a coupling k² of up to 6.3%, with the plate's normal along (x, y, z) = (−0.10, 0.99, 0.02). Along it, the static permittivity with the cell held is 8.9, and the stiffness against stretching is 46 GPa. A shear thickness vibration's k² is too unsure to count as a result, since a small error in the forces would change it by more than a quarter.", "In a film that its substrate holds in the plane, the transverse coefficient e₃₁,f, which is the charge on its faces for a stretch in the plane, is up to 0.64 C/m² in size, with the film's normal along (x, y, z) = (0.42, −0.46, 0.78). With that normal, e₃₁,f is −0.64 C/m² for a stretch along (x, y, z) = (0.69, 0.72, 0.05), against −0.21 for one across that. Of the −0.64, +0.18 comes from the electrons with the atoms held, and −0.82 from the atoms' shifts. The harvesting figure e₃₁,f²/ε is up to 4.9 GPa, with the normal along (x, y, z) = (0.39, −0.43, 0.81), where the film's relative permittivity is 9.3.", "The strain coefficients d are too unsure to count one by one, since together they would change by more than a quarter with C₁₁, C₂₂, … C₆₆ each 1 GPa stiffer and the vibrations stiffer by their likely error. Most of that change comes from the vibrations, the lowest of which is at 52 cm⁻¹. So stiffened, the largest longitudinal d would be 19.0 pC/N and the largest shear coefficient would be 34.4 pC/N. A plate's largest voltage coefficient g is less sensitive, and is 300 mV m/N in size, with the field along (x, y, z) = (0.19, −0.18, 0.97). The hydrostatic coefficient, which is the polarisation that an equal pressure on all sides gives, is less sensitive, and is 5.3 pC/N in size.", "Those oversensitive figures came out as follows: the shear k² 13.3%, the largest longitudinal d 25.9 pC/N and the largest shear coefficient 48.3 pC/N.", "The remaining notes are on the crystal's structure and ground state.", "The crystal's relaxation moved far from the starting structure."]}, "run_times": {"this_property": ["r²SCAN DFPT Γ-point phonons, permittivity and Born charges with their ground state (9 atoms, 72 k-points, further k-points of its own for the field's response): 46 s on 16 vCPUs (Intel Xeon).", "r²SCAN single point with Berry-phase polarisation, 13 runs (9 atoms, 120 k-points): 21 to 25 s each on 4 vCPUs (Intel Xeon), summing to 5.1 min.", "Together these used 33 vCPU-minutes."]}}